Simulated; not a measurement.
{"series": "Ions by the loss of chd from M(chd), in the gas", "what_changes": "the central atom, M", "about": "These values are gathered from the members' own records, and the series may have further members that aren't given here. A pair of members is compared in the methods that have both. The methods disagree on it if two put it in opposite orders, each by more than any stated margin, and it's otherwise too close to tell if one is within that margin. Signs are counted likewise. A percentage is null where the mean size is within the margin. Agreement between methods doesn't show that they're right.", "quantities": [{"quantity": "the threshold at 0 K of dissociative ionisation, in eV", "methods_and_checks": ["A threshold is the least energy that an electron has to bring for the parts at rest, with no barrier or resonance calculated, and a negative one means that the step gives out energy. Single points in PySCF, in a triple-zeta basis with diffuse functions (quadruple zeta for CCSD(T)), on ωB97X-D3(BJ) structures, with a shared spin–orbit shift and, unless the value is vertical, zero-point energy. A member may never have been made. Each ion has the lowest form that any start reached. Other isomers weren't searched for, and may lie lower. The check that follows covers only the members that are marked as within it. On 16 measured thresholds of dissociative ionisation (of halomethanes, three hydrides and three carbonyls), ωB97M-V is off by a mean of 0.25 eV (2.1%), which passes the limit of 3% that was set beforehand, as do its trends."], "members": [{"member": "e⁻ + Ru(chd) → Ru⁺ + chd + 2 e⁻", "note": "ωB97M-V is 0.59 eV from CCSD(T) for this value, so the main value is unsure. CCSD(T) is unsure, since its triples move it by 0.94 eV for this value. Its own record has more doubts.", "ωB97M-V": 9.14, "PBE0-D3(BJ)": 9.56, "r²SCAN-D4": 9.96, "B2GP-PLYP-D3(BJ)": 9.78, "CCSD(T)": 9.73}, {"member": "e⁻ + Rh(chd) → Rh⁺ + chd + 2 e⁻", "note": "ωB97M-V is 0.46 eV from CCSD(T) for this value, so the main value is unsure. CCSD(T) is unsure, since its triples move it by 0.80 eV for this value. Its own record has more doubts.", "ωB97M-V": 9.1, "PBE0-D3(BJ)": 9.48, "r²SCAN-D4": 9.9, "B2GP-PLYP-D3(BJ)": 9.55, "CCSD(T)": 9.56}, {"member": "e⁻ + Ir(chd) → Ir⁺ + chd + 2 e⁻", "note": "The methods disagree on the spin of Ir⁺: the triplet is lower in ωB97M-V, by up to 0.13 eV. The relaxed Ir⁺ is taken as the quintet in every method. CCSD(T) is unsure, since its triples move it by 0.81 eV for this value. Its own record has more doubts.", "ωB97M-V": 10.94, "PBE0-D3(BJ)": 11.22, "r²SCAN-D4": 11.49, "B2GP-PLYP-D3(BJ)": 11.39, "CCSD(T)": 11.13}], "agreement": {"margin": 0.05, "all methods": {"on_each_member's_sign": {"agree": 3, "disagree": 0}, "on_each_pair's_order": {"agree": 2, "disagree": 0, "too_close_to_tell": 1}}, "PBE0-D3(BJ) against ωB97M-V": {"on_each_member's_sign": {"agree": 3, "disagree": 0}, "on_each_pair's_order": {"agree": 2, "disagree": 0, "too_close_to_tell": 1}, "mean_difference": 0.36, "mean_absolute_difference_as_percent_of_the_mean_size": 3.7, "mean_absolute_difference_in_changes_between_members_as_percent_of_their_mean_size": 7.6}, "r²SCAN-D4 against ωB97M-V": {"on_each_member's_sign": {"agree": 3, "disagree": 0}, "on_each_pair's_order": {"agree": 2, "disagree": 0, "too_close_to_tell": 1}, "mean_difference": 0.723, "mean_absolute_difference_as_percent_of_the_mean_size": 7.4, "mean_absolute_difference_in_changes_between_members_as_percent_of_their_mean_size": 14.7}, "B2GP-PLYP-D3(BJ) against ωB97M-V": {"on_each_member's_sign": {"agree": 3, "disagree": 0}, "on_each_pair's_order": {"agree": 2, "disagree": 0, "too_close_to_tell": 1}, "mean_difference": 0.513, "mean_absolute_difference_as_percent_of_the_mean_size": 5.3, "mean_absolute_difference_in_changes_between_members_as_percent_of_their_mean_size": 10.3}, "CCSD(T) against ωB97M-V": {"on_each_member's_sign": {"agree": 3, "disagree": 0}, "on_each_pair's_order": {"agree": 2, "disagree": 0, "too_close_to_tell": 1}, "mean_difference": 0.413, "mean_absolute_difference_as_percent_of_the_mean_size": 4.2, "mean_absolute_difference_in_changes_between_members_as_percent_of_their_mean_size": 21.7}}}, {"quantity": "the threshold at 0 K of dissociative attachment, with the electron on what remains, in eV", "methods_and_checks": ["A threshold is the least energy that an electron has to bring for the parts at rest, with no barrier or resonance calculated, and a negative one means that the step gives out energy. Single points in PySCF, in a triple-zeta basis with diffuse functions (quadruple zeta for CCSD(T)), on ωB97X-D3(BJ) structures, with a shared spin–orbit shift and, unless the value is vertical, zero-point energy. A member may never have been made. Each ion has the lowest form that any start reached. Other isomers weren't searched for, and may lie lower. Thresholds of attachment aren't checked against measurements."], "members": [{"member": "e⁻ + Ru(chd) → Ru⁻ + chd", "note": "CCSD(T) is unsure, since its triples move it by 0.63 eV for this value. One determinant may give only part of the spin–orbit lowering of the free Ru⁻, so thresholds that produce it may be too high.", "ωB97M-V": 1.32, "PBE0-D3(BJ)": 1.47, "r²SCAN-D4": 1.61, "B2GP-PLYP-D3(BJ)": 1.76, "CCSD(T)": 1.49}, {"member": "e⁻ + Rh(chd) → Rh⁻ + chd", "note": "One determinant may give only part of the spin–orbit lowering of the free Rh⁻, so thresholds that produce it may be too high.", "ωB97M-V": 0.99, "PBE0-D3(BJ)": 1.04, "r²SCAN-D4": 1.18, "B2GP-PLYP-D3(BJ)": 1.18, "CCSD(T)": 0.99}, {"member": "e⁻ + Ir(chd) → Ir⁻ + chd", "ωB97M-V": 0.69, "PBE0-D3(BJ)": 0.95, "r²SCAN-D4": 1.06, "B2GP-PLYP-D3(BJ)": 1.08, "CCSD(T)": 0.8}], "agreement": {"margin": 0.05, "all methods": {"on_each_member's_sign": {"agree": 3, "disagree": 0}, "on_each_pair's_order": {"agree": 3, "disagree": 0}}, "PBE0-D3(BJ) against ωB97M-V": {"on_each_member's_sign": {"agree": 3, "disagree": 0}, "on_each_pair's_order": {"agree": 3, "disagree": 0}, "mean_difference": 0.153, "mean_absolute_difference_as_percent_of_the_mean_size": 15.3, "mean_absolute_difference_in_changes_between_members_as_percent_of_their_mean_size": 33.3}, "r²SCAN-D4 against ωB97M-V": {"on_each_member's_sign": {"agree": 3, "disagree": 0}, "on_each_pair's_order": {"agree": 3, "disagree": 0}, "mean_difference": 0.283, "mean_absolute_difference_as_percent_of_the_mean_size": 28.3, "mean_absolute_difference_in_changes_between_members_as_percent_of_their_mean_size": 28.6}, "B2GP-PLYP-D3(BJ) against ωB97M-V": {"on_each_member's_sign": {"agree": 3, "disagree": 0}, "on_each_pair's_order": {"agree": 3, "disagree": 0}, "mean_difference": 0.34, "mean_absolute_difference_as_percent_of_the_mean_size": 34.0, "mean_absolute_difference_in_changes_between_members_as_percent_of_their_mean_size": 39.7}, "CCSD(T) against ωB97M-V": {"on_each_member's_sign": {"agree": 3, "disagree": 0}, "on_each_pair's_order": {"agree": 3, "disagree": 0}, "mean_difference": 0.0933, "mean_absolute_difference_as_percent_of_the_mean_size": 9.3, "mean_absolute_difference_in_changes_between_members_as_percent_of_their_mean_size": 27.0}}}]}